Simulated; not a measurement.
{"series": "Scattering at the faces of Cu (fcc), with an ordered layer of H, with one on each of the face's smallest repeats", "what_changes": "the face", "about": "These values are gathered from the members' own records, and the series may have further members that aren't given here. A pair of members is compared in the methods that have both. The methods disagree on it if two put it in opposite orders, each by more than any stated margin, and it's otherwise too close to tell if one is within that margin. Signs are counted likewise. A percentage is null where the mean size is within the margin. Agreement between methods doesn't show that they're right.", "quantities": [{"quantity": "drift_lost", "methods_and_checks": ["Plane-wave PAW DFT in the DFT code gave the probabilities with which the face reflects each Bloch state at the Fermi level of a half-infinite crystal into each other one. Boltzmann's equation then gave what that costs a current along the face, with the crystal's own band velocities and one mean free path for all states. Nothing is fitted. Structures were relaxed in r²SCAN (with rVV10 under a sheet), in cells about 1 nm wide, but for steps and ordered layers. A learned potential first relaxed any defects and roughness, and annealed or melted any cover that was laid at random, which may have ordered. All methods share those structures. Faces and their endings were chosen by their geometry, and not by their energies. drift_lost is 0 for a face that keeps every electron's velocity along it, and 1 for a diffuse one, and it passes 1 where electrons are turned back. One minus it is the specularity that gives a thick film the same resistivity under Fuchs' boundary condition on this crystal's own Fermi surface. That isn't the one that the free-electron formula would fit, nor the share that keeps its wavevector. The added resistivity times the thickness is for one such face on a film that is much thicker than the mean free path, and doesn't depend on that path. Both are means over the current's directions in the face, unless one is named. A point defect's cross-section is the rise in drift_lost over the flat bare face's, times the area for each defect. The atoms are frozen. Left out are roughness on scales beyond the cell, any conduction by surface states or by a covering layer itself, collisions while an electron lingers at the face, and a thin film's own quantised bands. This method missed its lab check. The main method differed from 14 measured rises in resistivity of thin single-crystal films, of 6 elemental metals, by a factor of 1.8 on average (all too low), with a guessed roughness or cover and the other face diffuse. In the one magnet it was over fourfold too low. It differed from 12 measured effects of covering or roughening a face by a factor of 2.0 on average, and on differences between one metal's covers did hardly better than predicting none. Nearly all of those measurements are from one laboratory. No compound has a firm check. Earlier calculations of scattering at faces missed too. For adsorbates in eight small cells, a cutoff of 570 eV, a thicker slab and a denser self-consistent mesh each moved drift_lost by at most 1.5%, four times the summed k-points by at most 3% (but one bare face's by 7%), and a deeper and finer relaxation by at most 6%. Cells 1.5 times as wide moved it by at most 3% for four rough faces and by +13% for an oxidised one, and raised four lone adsorbates' cross-sections by 0 to 23%. A smearing of 0.2 eV can itself change a face's reflections. Quantum wave packets, in tight-binding models fitted to DFT, were run on wide unrelaxed films 4 to 10 nm thick, with a lifetime of 15 fs. Their rise over the bulk's resistivity was the following multiple of this model's for the same finite film: 1.07 to 1.4 for rough Cu(111) and Cu(100), 1.4 to 1.6 for rough Rh(111), 1.6 to 2.4 for rough Mo(100), 0.8 to 0.9 for flat Cu(111), 1.2 to 1.3 for flat Rh(111), and 1.6 to 1.9 for flat Mo(100). On flat Cu(100) they gave a rise of 2 to 4%, where this model gives under 0.5%."], "members": [{"member": "Cu(111)", "note": "It has one in each 5.5 Å². The layer's amount and order were imposed, and its stability wasn't tested. The layer was given the face's own period, so it can change no wavevector along it, as one with a moiré or with disorder could. On Cu(111) at most one state arrives with each such wavevector, so every such layer has the bare face's value by construction.", "r²SCAN": 0.198, "PBEsol": 0.199, "LAK": 0.203}, {"member": "Cu(100)", "note": "It has one in each 6.4 Å². The layer's amount and order were imposed, and its stability wasn't tested. The layer was given the face's own period, so it can change no wavevector along it, as one with a moiré or with disorder could.", "r²SCAN": 0.027, "PBEsol": 0.023, "LAK": 0.022}, {"member": "Cu(110)", "note": "It has one in each 9.0 Å². The layer's amount and order were imposed, and its stability wasn't tested. The layer was given the face's own period, so it can change no wavevector along it, as one with a moiré or with disorder could.", "r²SCAN": 0.551, "PBEsol": 0.575, "LAK": 0.539}], "agreement": {"margin": 0.02, "all methods": {"on_each_member's_sign": {"agree": 3, "disagree": 0}, "on_each_pair's_order": {"agree": 3, "disagree": 0}}, "PBEsol against r²SCAN": {"on_each_member's_sign": {"agree": 3, "disagree": 0}, "on_each_pair's_order": {"agree": 3, "disagree": 0}, "mean_difference": 0.007, "mean_absolute_difference_as_percent_of_the_mean_size": 3.7, "mean_absolute_difference_in_changes_between_members_as_percent_of_their_mean_size": 5.3}, "LAK against r²SCAN": {"on_each_member's_sign": {"agree": 3, "disagree": 0}, "on_each_pair's_order": {"agree": 3, "disagree": 0}, "mean_difference": -0.004, "mean_absolute_difference_as_percent_of_the_mean_size": 2.8, "mean_absolute_difference_in_changes_between_members_as_percent_of_their_mean_size": 3.2}}}, {"quantity": "one face's added resistivity times the film's thickness, in µΩ cm nm", "methods_and_checks": ["Plane-wave PAW DFT in the DFT code gave the probabilities with which the face reflects each Bloch state at the Fermi level of a half-infinite crystal into each other one. Boltzmann's equation then gave what that costs a current along the face, with the crystal's own band velocities and one mean free path for all states. Nothing is fitted. Structures were relaxed in r²SCAN (with rVV10 under a sheet), in cells about 1 nm wide, but for steps and ordered layers. A learned potential first relaxed any defects and roughness, and annealed or melted any cover that was laid at random, which may have ordered. All methods share those structures. Faces and their endings were chosen by their geometry, and not by their energies. drift_lost is 0 for a face that keeps every electron's velocity along it, and 1 for a diffuse one, and it passes 1 where electrons are turned back. One minus it is the specularity that gives a thick film the same resistivity under Fuchs' boundary condition on this crystal's own Fermi surface. That isn't the one that the free-electron formula would fit, nor the share that keeps its wavevector. The added resistivity times the thickness is for one such face on a film that is much thicker than the mean free path, and doesn't depend on that path. Both are means over the current's directions in the face, unless one is named. A point defect's cross-section is the rise in drift_lost over the flat bare face's, times the area for each defect. The atoms are frozen. Left out are roughness on scales beyond the cell, any conduction by surface states or by a covering layer itself, collisions while an electron lingers at the face, and a thin film's own quantised bands. This method missed its lab check. The main method differed from 14 measured rises in resistivity of thin single-crystal films, of 6 elemental metals, by a factor of 1.8 on average (all too low), with a guessed roughness or cover and the other face diffuse. In the one magnet it was over fourfold too low. It differed from 12 measured effects of covering or roughening a face by a factor of 2.0 on average, and on differences between one metal's covers did hardly better than predicting none. Nearly all of those measurements are from one laboratory. No compound has a firm check. Earlier calculations of scattering at faces missed too. For adsorbates in eight small cells, a cutoff of 570 eV, a thicker slab and a denser self-consistent mesh each moved drift_lost by at most 1.5%, four times the summed k-points by at most 3% (but one bare face's by 7%), and a deeper and finer relaxation by at most 6%. Cells 1.5 times as wide moved it by at most 3% for four rough faces and by +13% for an oxidised one, and raised four lone adsorbates' cross-sections by 0 to 23%. A smearing of 0.2 eV can itself change a face's reflections. Quantum wave packets, in tight-binding models fitted to DFT, were run on wide unrelaxed films 4 to 10 nm thick, with a lifetime of 15 fs. Their rise over the bulk's resistivity was the following multiple of this model's for the same finite film: 1.07 to 1.4 for rough Cu(111) and Cu(100), 1.4 to 1.6 for rough Rh(111), 1.6 to 2.4 for rough Mo(100), 0.8 to 0.9 for flat Cu(111), 1.2 to 1.3 for flat Rh(111), and 1.6 to 1.9 for flat Mo(100). On flat Cu(100) they gave a rise of 2 to 4%, where this model gives under 0.5%."], "members": [{"member": "Cu(111)", "note": "It has one in each 5.5 Å². The layer's amount and order were imposed, and its stability wasn't tested. The layer was given the face's own period, so it can change no wavevector along it, as one with a moiré or with disorder could. On Cu(111) at most one state arrives with each such wavevector, so every such layer has the bare face's value by construction.", "r²SCAN": 2.31, "PBEsol": 2.3, "LAK": 2.38}, {"member": "Cu(100)", "note": "It has one in each 6.4 Å². The layer's amount and order were imposed, and its stability wasn't tested. The layer was given the face's own period, so it can change no wavevector along it, as one with a moiré or with disorder could.", "r²SCAN": 0.31, "PBEsol": 0.26, "LAK": 0.25}, {"member": "Cu(110)", "note": "It has one in each 9.0 Å². The layer's amount and order were imposed, and its stability wasn't tested. The layer was given the face's own period, so it can change no wavevector along it, as one with a moiré or with disorder could.", "r²SCAN": 7.25, "PBEsol": 7.53, "LAK": 7.1}], "agreement": {"margin": 0.3, "all methods": {"on_each_member's_sign": {"agree": 2, "disagree": 0, "too_close_to_tell": 1}, "on_each_pair's_order": {"agree": 3, "disagree": 0}}, "PBEsol against r²SCAN": {"on_each_member's_sign": {"agree": 2, "disagree": 0, "too_close_to_tell": 1}, "on_each_pair's_order": {"agree": 3, "disagree": 0}, "mean_difference": 0.0733, "mean_absolute_difference_as_percent_of_the_mean_size": 3.4, "mean_absolute_difference_in_changes_between_members_as_percent_of_their_mean_size": 4.8}, "LAK against r²SCAN": {"on_each_member's_sign": {"agree": 2, "disagree": 0, "too_close_to_tell": 1}, "on_each_pair's_order": {"agree": 3, "disagree": 0}, "mean_difference": -0.0467, "mean_absolute_difference_as_percent_of_the_mean_size": 2.8, "mean_absolute_difference_in_changes_between_members_as_percent_of_their_mean_size": 3.2}}}]}